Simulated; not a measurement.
{"formula": "CdS", "space_group": "F-43m", "property": "point defect", "of": {"defect": "Co on Cd's site"}, "method": {"name": "r²SCAN supercell at one k-point, searched from several starting structures in PBEsol, corrected for its size, and set against HSE06's band edges, with the energies of the states that are stable or nearly so from a larger supercell of 128 atoms", "program": "VASP 6.6.1, with our DFT code for the band edges and the permittivity, and pydefect 0.10.1 for the correction", "known_error": "Twenty-nine levels of Ti to Cu, nearly all in tetrahedral semiconductors, were 0.2 eV from measured ones on average, but both in gaps of over 3.5 eV were 0.8 too high; formation energies were 0.5 eV off for Schottky and Frenkel pairs, nearly all in halides, and a like calculation of neutral oxygen vacancies was 0.8 eV off; those tests had no larger supercell."}, "notes": ["Where Co has a partly filled d or f shell, its levels are less sure, since r²SCAN misplaces such a shell.", "The remaining notes are on the crystal's structure and ground state.", "The gap in r²SCAN is typically 20 to 30% too narrow, by our tests."], "caution": "Some of these results are doubtful; see the notes after them.", "values": {"host_band_gap_eV": 2.11, "stable_charges": [1, 0], "transition_levels": [{"charges": "+1/0", "above_valence_band_eV": 0.24, "below_conduction_band_eV": 1.86}], "formation_energy_with_fermi_level_at_valence_band_top_eV": {"+1": -0.05, "0": 0.2, "-1": 2.79}, "formation_energy_with_fermi_level_in_mid_gap_eV": 0.2, "growth_for_these_energies": {"favours_the_defect": "most", "chemical_potentials_from_elements_at_0_K_eV": {"Co": 0.0, "Cd": -0.59}, "in_equilibrium_with": ["solid CoS from our own calculations"]}, "unpaired_electrons": {"+1": 4, "0": 3}, "capture_of_a_carrier": {"charge_before": 1, "captures": "electron", "zero_phonon_line_eV": 1.86, "relaxation_energy_eV": 0.27, "mean_phonon_energy_meV": 32, "huang_rhys_factor": 8.2, "classical_barrier_to_nonradiative_capture_eV": 2.41, "emission_peak_if_radiative_eV": 1.6, "emission_width_at_300_K_eV": 0.29}}, "structure": {"cell": {"a": 5.878}, "sites": [["Cd", "4a", 0, 0, 0], ["S", "4c", 0.25, 0.25, 0.25]], "relaxed_in": "r²SCAN", "starting_structure": "a measured one from the Crystallography Open Database"}, "ground_state": {"method": "r²SCAN", "program": "our DFT code", "energy_above_hull_meV_per_atom": 0, "magnetic_order": "none"}, "notes_on_the_results": {"notes": ["Charges from +3 to −1 were calculated, in a supercell of 54 atoms whose images lie 12.5 Å apart. There, at one mean-value k-point, away from Γ, VASP relaxed 23 defect structures with PBEsol, and then, with r²SCAN, the best at each charge that the defect held. A relaxation stops, often at its first step in the second functional, once it is predicted to gain under 4 meV more in the first or 8 meV in the second, and that gain is counted. One that runs out of steps may have up to 50 meV left. The size correction (after Kumagai and Oba) uses a static permittivity of 9.1.", "Aligned by the mean electrostatic potential, HSE06's valence-band top lies 0.38 eV below r²SCAN's, and its conduction-band bottom 0.20 eV above r²SCAN's, whose gap is 1.53 eV with the supercell's settings. Unless it is said below, a deep level stays put while those edges move, so its depth changes by that edge's shift.", "With r²SCAN, VASP also relaxed the states that are stable or nearly so in a larger supercell, of 128 atoms whose images lie 16.6 Å apart, and corrected them likewise. That changed their energies by −0.07 eV at +1 and −0.04 eV at 0. The results include those changes, while the structures, the relaxation that follows a capture and any other state's energy are the first cell's. Counting from the valence-band top, the first cell alone gave (+1/0) at 0.21 eV.", "No negative state was found to be stable in the gap (though the crossing (0/−1) lies only 0.49 eV inside the conduction band).", "At a charge of +1, with four unpaired electrons and 76% of the atoms' spin on one Co, it has 4 S at 2.29 Å, where Cd had 4 S at 2.55 Å. At a charge of 0, with three unpaired electrons and 90% of the atoms' spin on one Co, it has 4 S at 2.34 Å, where Cd had 4 S at 2.55 Å.", "At a charge of +1 the defect can capture an electron from the conduction-band bottom, which frees 1.86 eV. The atoms then move, by 1.5 amu^½ Å in mass-weighted distance, and give 0.27 eV to phonons, so the emission peaks at 1.60 eV. Of that relaxation, 0.12 eV is the correction for the cell's size, mostly for the ions' polarisation beyond it. The motion and its forces are only those within the cell. By the forces that set off that motion, the phonons' mean energy is 32 meV, and so the Huang–Rhys factor is 8.2. That makes the band 0.22 eV wide at half its height in the cold, and 0.29 eV at 300 K. The two states' parabolas cross 2.4 eV up, which is the classical barrier to capture without light. Any error in HSE06's gap passes into these energies. Stiff modes rule the phonons' mean energy, so the Huang–Rhys factor is a lower bound. This isn't the light of a transition within Co's own d or f shells, which wasn't calculated. In our tests in GaN, this method's emission peaks were 0.15 to 0.9 eV too low.", "With the Fermi level at the valence-band top, the formation energy is 1.20 eV at a charge of +3. By these runs that charge is never stable, and in a larger cell the defect may not keep it.", "With the Fermi level less than 0.05 eV above the valence-band top its energy is below zero, so it would form until it had pushed the Fermi level back.", "The level (+1/0) lies inside r²SCAN's own valence band, and would leave the gap if it moved with that edge to HSE06's. Places off the site weren't searched at a charge of +1, and so small an ion may lie lower at one. Only the nearest neighbours are listed, so longer bonds may be left out.", "Another form of this crystal is 3 meV per atom lower, so this one may be unstable to a distortion that this supercell can't hold."]}, "run_times": {"this_property": ["Our DFT code, r²SCAN single point (2 atoms, 6×6×6 k-mesh): 3 s on 4 vCPUs (AMD EPYC).", "Our DFT code, HSE06 single point (2 atoms, 6×6×6 k-mesh): 4 s on 16 vCPUs (AMD EPYC).", "Our DFT code, r²SCAN single point with band energies (2 atoms, 7×7×7 k-mesh, bands at 4 k-points): 4 s on 4 vCPUs (AMD EPYC).", "Our DFT code, r²SCAN DFPT Γ-point phonons, permittivity and Born charges with their ground state (2 atoms, 7×7×7 k-mesh, 9×9×9 k-mesh for the density and further k-points of its own for the field's response): 11 s on 4 vCPUs (AMD EPYC).", "pydefect, finite-size charge corrections, 25 runs: 2 to 3 s each on 4 vCPUs (AMD EPYC), summing to 54 s.", "Its runs, timed or not, include those on the perfect crystal, and any on an element, but not those behind its hull of competing phases."]}}